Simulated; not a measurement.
{"material": "amorphous Cu₅₆B₂₂P₂₂", "nominal_atomic_percent": {"B": 22.0, "Cu": 56.0, "P": 22.0}, "how_its_cells_were_made": "The learned potential PET-MAD-S 1.6 cooled 6 melts of about 100 atoms (starting temperature 1900 to 2200 K) at 53 to 61 K/ps, with its pressure corrected to DFT's, to 45% of their starting temperature, and then to 300 K in a few ps. VASP, in r²SCAN at one k-point, without spin, then relaxed each glass's atoms and volume at 0 K. So fast a quench leaves more disorder than a real glass has, and the composition may really crystallise or unmix.", "cells": 5, "density": {"method": "The volume that VASP's r²SCAN gave after the learned potential's quench.", "known_error": "Against 31 measured amorphous metals it was 3% high on average, and its root-mean-square error in a change was 9%.", "g_per_cm3": 5.94}, "resistivity": {"method": "Calculated by the Kubo–Greenwood formula, in r²SCAN without spin, by our plane-wave PAW DFT code, at 500 eV on a shifted 3×3×3 mesh. The formula's delta function is broadened to a half-width of 0.1 eV at 1/e of its height. The cells' conductivities are averaged over the axes and then over the cells. The structure is VASP's relaxed one, with no thermal motion, so the temperature enters only by the Fermi function. Spin–orbit coupling, localisation beyond the cell, and a real sample's impurities, voids and surfaces are left out.", "known_error": "It narrowly missed our bar on 93 measured amorphous metals with under 40% of Mn, Fe and Co. It was about 10% low on average, and the root-mean-square error of the logarithm was 26% (32% among films), against 53% for one constant. By a split made afterwards, the 71 that are based on transition metals give 21% against 28%, with 83% of clearly different pairs in the right order, where our bar is 85%. All ten that measure over 300 µΩ cm came out at 0.4 to 0.7 of that. Only one of the 93 held nitrogen, and none was a boride or phosphide of an early transition metal.", "numerical_tests": "In tests on other cells, a 4×4×4 mesh moved seven resistivities by −2 to +7%. In PBEsol, 200 atoms moved three glasses' by about 1%, and raised a better conductor's by 19%. Our own sum on VASP's matrix elements agreed within 3% in three cells, in r²SCAN and PBEsol.", "cautions": ["Some of these results are doubtful; see the notes after them."], "at_300_k_microohm_cm": 286.0, "its_standard_error_over_the_cells": 20.0, "by_cell_microohm_cm": {"1": 232.0, "2": 314.0, "3": 303.0, "4": 285.0, "5": 316.0}, "at_other_broadenings_microohm_cm": {"0.05 eV": 341.0, "0.2 eV": 270.0, "0.4 eV": 262.0}, "notes_on_the_results": {"cautions": ["In cells 2, 3, 4 and 5, the program found no broadening at which the conductivity is level at 300 K.", "The ten checked alloys that were calculated at over 200 µΩ cm came out at 0.5 to 1.4 of their measured values, and mostly too low."]}}, "thermal_conductivity": {"method": "The electrons' part is from the same Kubo–Greenwood sums, in r²SCAN without spin, by our plane-wave PAW DFT code. The vibrations' part is by the harmonic theory of Allen and Feldman, in r²SCAN without spin, by our plane-wave PAW DFT code. That relaxed the atoms of cells 1 and 2 again, and found the force constants by perturbation theory, at 500 eV and Γ with the levels smeared by 0.2 eV. They were interpolated to 4×4×4 wavevectors, and the theory's delta function was given a standard deviation of 0.65 to 0.66 meV. The structure is frozen at every temperature. Anharmonicity and the long free paths of sound waves are left out.", "known_error": "It failed our check on 17 totals from laboratories, with a root-mean-square error of the logarithm of 44%, against 42% for a guess from one resistivity for all. Without one paper's three Fe–Sn films, whose values are indirect, those are 27 and 39%. By a split made afterwards, the seven non-magnetic ones, all bulk glasses of Zr or Pd, give 9 and 15%, but are too few to judge by. The electrons' part has the resistivity's error. In five non-magnetic glasses the vibrations' part was 0.4 to 0.8 of what the measured total leaves after the Wiedemann–Franz law. Only room temperature was compared.", "total_at_300_k_w_per_m_k": 3.0, "electrons_part_at_300_k_w_per_m_k": 2.56, "their_lorenz_number_v2_per_k2": 2.44e-08, "vibrations_part_at_300_k_w_per_m_k": 0.44, "total_by_temperature_w_per_m_k": {"100 K": 1.18, "150 K": 1.66, "200 K": 2.11, "250 K": 2.56, "300 K": 3.0, "400 K": 3.85, "500 K": 4.67, "600 K": 5.48}}, "thermopower": {"method": "The same Kubo–Greenwood sums, in r²SCAN without spin, by our plane-wave PAW DFT code.", "known_error": "It isn't converged in the mesh or the broadening, and halving or doubling that flipped its sign in about a third of 270 alloys. In three papers' nine glasses, eight of them based on Ca or Ga, its sign was right, and its root-mean-square error was 4 µV/K, against 6 for guessing zero. It didn't follow their changes with composition.", "at_300_k_microvolt_per_k": 4.5, "its_standard_error_over_the_cells": 2.0, "at_other_broadenings_microvolt_per_k": {"0.05 eV": -1.5, "0.2 eV": 5.7}}, "density_of_states": {"method": "Our sums over the same levels, in r²SCAN without spin, by our plane-wave PAW DFT code, each broadened by exp(−x²/s²) with s = 0.15 eV, and counting both spins.", "known_error": "It wasn't checked against measurements. A measured Sommerfeld coefficient is larger than the bare one, by the electrons' coupling to vibrations and spins.", "at_the_fermi_level_per_ev_and_atom": 0.25, "bare_sommerfeld_coefficient_mj_per_k2_and_mole_of_atoms": 0.6, "by_depth_below_the_fermi_level_per_ev_and_atom": {"0.5 eV": 0.32, "1 eV": 0.39, "1.5 eV": 0.48, "2 eV": 0.71, "2.5 eV": 1.65, "3 eV": 2.53, "3.5 eV": 2.09, "4 eV": 1.87, "4.5 eV": 1.27, "5 eV": 0.83, "5.5 eV": 0.62, "6 eV": 0.47, "6.5 eV": 0.37, "7 eV": 0.33, "7.5 eV": 0.23, "8 eV": 0.15}}, "thermodynamics": {"method": "Our harmonic sums over the modes of cells 1 and 2, in r²SCAN without spin, by our plane-wave PAW DFT code, at constant volume and with no part for electrons or spins.", "known_error": "They weren't checked against measurements. They leave out anharmonicity, expansion, the glass transition and the configurational entropy.", "heat_capacity_j_per_g_k": {"100 K": 0.274, "150 K": 0.359, "200 K": 0.413, "250 K": 0.448, "300 K": 0.472, "400 K": 0.502, "500 K": 0.519, "600 K": 0.529}, "vibrational_entropy_at_300_k_j_per_k_and_mole_of_atoms": 28.5, "zero_point_energy_mev_per_atom": 49.6}, "notes_on_the_results": {"remarks": ["One melt gave no relaxation. The relaxation stalled."]}, "run_times": ["r²SCAN ground state and Kubo–Greenwood sums in our DFT code, 5 runs (100 atoms): 155 to 210 s each on 16 vCPUs (AMD EPYC).", "r²SCAN relaxation, perturbation theory and Allen–Feldman sums in our DFT code, 2 runs (100 atoms): 618 to 634 s each on 16 vCPUs (AMD EPYC)."]}